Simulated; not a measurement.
{"formula": "Ti2TaMo", "space_group": "F-43m", "property": "Bader charges", "method": {"name": "r²SCAN, with Bader's analysis of the density", "program": "our DFT code", "known_error": "In our tests on over 100 crystals, our DFT code's and VASP's mean charges of an element differed by 0.01 e in the median, and by about 0.3 e at most, in perchlorates, where our DFT code's match a calculation with all the electrons."}, "notes": ["Sites are numbered by element in the order of the structure's list, and are given only where an element's atoms differ by 0.05 e or more.", "A Bader charge is not an oxidation state: in a salt it's usually smaller, and in an alloy it also counts how the atoms share the space.", "Our own script averages the atoms' charges, and gives any maximum of the density on a bond between two like atoms of a non-metal or metalloid to those atoms.", "Electrons between the atoms, as in an electride, count as an atom's unless the density has a maximum there.", "The values leave out spin–orbit coupling.", "The remaining notes are on the crystal's structure and ground state.", "r²SCAN can give a metal moments that are too large, or that the real one lacks, and can choose the wrong order."], "structure": {"cell": {"a": 6.46}, "sites": [["Ti", "4a", 0, 0, 0], ["Ti", "4c", 0.25, 0.25, 0.25], ["Ta", "4b", 0.5, 0.5, 0.5], ["Mo", "4d", 0.75, 0.75, 0.75]], "relaxed_in": "r²SCAN", "starting_structure": "a calculated one from the Open Quantum Materials Database"}, "values": {"mean_charges_e": {"Ti": 0.94, "Ta": -0.41, "Mo": -1.47}, "charges_of_unlike_sites_e": {"Ti1": 1.02, "Ti2": 0.86}, "mean_basin_volumes_Å3": {"Ti": 11.8, "Ta": 20.7, "Mo": 23.2}}, "ground_state": {"method": "r²SCAN", "program": "our DFT code", "energy_above_hull_meV_per_atom": 56, "magnetic_order": "ferromagnetic"}, "notes_on_the_results": {"notes": ["The remaining notes are on the crystal's structure and ground state.", "Another structure of this formula, one from Alexandria in space group Immm, lies 38 meV per atom below the crystal."]}, "run_times": {"this_property": ["Our DFT code, r²SCAN single point with Bader charges (4 atoms, 15×15×15 k-mesh, spin-polarised): 46 s on 4 vCPUs (AMD EPYC)."]}}